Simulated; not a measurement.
{"formula": "BaPdPtGe2", "space_group": "I-4m2", "property": "plasma frequency and Fermi velocity", "method": {"name": "r²SCAN", "program": "The DFT code and BoltzTraP2 26.3.1", "known_error": "In our tests on 28 metals, its plasma frequencies missed the measured ones by 13% in the median and were mostly too high, most of all in the magnets Fe and FeSn, at 1.7 and 2.6 times the measured."}, "notes": ["BoltzTraP2 interpolated the bands from 180 irreducible k-points. The sums over the Fermi surface are at 300 K, without spin–orbit coupling. The plasma frequency is Drude's, unscreened. All electrons are taken to have one mean free path λ, which isn't calculated. Correlations that make electrons heavier are left out."], "structure": {"cell": {"a": 4.441, "c": 11.349}, "sites": [["Ba", "2a", 0, 0, 0], ["Pd", "2c", 0, 0.5, 0.25], ["Pt", "2d", 0, 0.5, 0.75], ["Ge", "4e", 0, 0, 0.3522]], "relaxed_in": "r²SCAN", "starting_structure": "a calculated one from the Alexandria database"}, "values": {"plasma_frequency_eV": 4.61, "rms_fermi_velocity_1e5_m_per_s": 5.85, "resistivity_times_mean_free_path_1e-16_ohm_m2": 14.3, "lowest_plasma_frequency_eV": 3.47, "highest_plasma_frequency_eV": 5.08, "resistivity_times_mean_free_path_along_best_axis_1e-16_ohm_m2": 11.2, "resistivity_times_mean_free_path_along_worst_axis_1e-16_ohm_m2": 31.4}, "ground_state": {"method": "r²SCAN", "program": "dft", "energy_above_hull_meV_per_atom": 42, "magnetic_order": "none"}, "notes_on_the_results": {"notes": ["The plasma frequency is 5.08 eV in the ab plane and 3.47 along c, with a root mean square of 4.61. On their own k-mesh, these sums have 0.53 states per eV and atom at the Fermi level.", "The resistivity times λ is 11.2 × 10⁻¹⁶ Ω m² in the ab plane and 31.4 along c, with a harmonic mean of 14.3."]}, "run_times": {"this_property": ["r²SCAN single point with band energies, 3 runs (5 atoms, 400 k-points): from 18 s (bands at 87 k-points) to 39 s (bands at 320 k-points) on 4 vCPUs (AMD EPYC), summing to 83 s.", "BoltzTraP2, band interpolation and Boltzmann transport, 2 runs (5 atoms, 4 bands): 6 s (87 irreducible k-points) and 7 s (180 irreducible k-points) on 4 vCPUs (Intel Xeon).", "Together these used 6.4 vCPU-minutes."]}}